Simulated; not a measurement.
{"formula": "Tl4Ta2S11", "space_group": "P-1", "property": "relaxed structure and ground state", "method": {"name": "revPBE+D3", "program": "dft", "in_general": "The crystal is relaxed with density functional theory in a plane-wave PAW code, using revPBE+D3, with spin. That is revPBE, a GGA functional, with the D3(BJ) correction for dispersion forces. DFT starts from a learned potential's guess (PET-MAD or PET-OMat) where that lies near the starting structure, and from the starting structure too where the guess goes far. A few collinear magnetic orders are tried wherever a moment survives, and the relaxation keeps the starting symmetry unless such an order lowers it. All this is at 0 K, for perfectly ordered crystals, without zero-point energy, spin–orbit coupling or a Hubbard U.", "caveats": ["Spin–orbit coupling, which is left out, may narrow this gap. In our tests on 202 insulators with thallium, pooled over methods from PBE and r²SCAN to hybrids and G₀W₀, it took 0.15 eV off the gap in the median, and up to 1.0."]}, "caution": "Some of these results are doubtful; see the notes after them.", "structure": {"cell": {"a": 8.561, "b": 8.739, "c": 13.531, "alpha": 69.66, "beta": 87.55, "gamma": 85.06}, "sites": [["Tl", "2i", -0.0428, 0.293, 0.3838], ["Tl", "2i", 0.2474, 0.5485, 0.925], ["Tl", "2i", 0.2693, 0.0681, 0.9203], ["Tl", "2i", 0.42, 0.22, 0.5409], ["Ta", "2i", 0.1596, 0.9043, 0.2981], ["Ta", "2i", 0.3612, 0.644, 0.1875], ["S", "2i", 0.0107, 0.3176, 0.6199], ["S", "2i", 0.0845, 0.9187, 0.7642], ["S", "2i", 0.1089, 0.559, 0.1557], ["S", "2i", 0.1077, 0.8105, 0.1276], ["S", "2i", 0.1219, 0.1609, 0.1497], ["S", "2i", 0.2153, 0.9833, 0.4358], ["S", "2i", 0.2273, 0.6032, 0.3839], ["S", "2i", 0.4187, 0.4916, 0.6964], ["S", "2i", 0.4511, 0.3518, 0.2562], ["S", "2i", 0.4255, 0.8942, 0.2221], ["S", "2i", 0.5252, 0.2829, 0.9779]], "relaxed_in": "revPBE+D3", "starting_structure": "a measured one from the Crystallography Open Database", "before_relaxation": {"space_group": "P-1", "cell": {"a": 7.837, "b": 8.902, "c": 13.176, "alpha": 72.69, "beta": 88.74, "gamma": 85.67}, "sites": [["Tl", "2i", 0.0016, 0.2809, 0.382], ["Tl", "2i", 0.249, 0.5836, 0.9148], ["Tl", "2i", 0.2805, 0.0342, 0.9317], ["Tl", "2i", 0.4362, 0.2377, 0.5264], ["Ta", "2i", 0.1626, 0.8912, 0.3095], ["Ta", "2i", 0.3792, 0.6347, 0.1955], ["S", "2i", 0.027, 0.3195, 0.6167], ["S", "2i", 0.0966, 0.9327, 0.7501], ["S", "2i", 0.104, 0.5601, 0.1519], ["S", "2i", 0.107, 0.8018, 0.13], ["S", "2i", 0.1286, 0.1423, 0.1677], ["S", "2i", 0.2274, 0.9607, 0.4554], ["S", "2i", 0.2299, 0.5995, 0.3903], ["S", "2i", 0.3858, 0.5087, 0.6865], ["S", "2i", 0.4588, 0.3504, 0.2578], ["S", "2i", 0.4595, 0.8722, 0.243], ["S", "2i", 0.4888, 0.2976, 0.967]]}}, "values": {"volume_Å3_per_atom": 27.81, "density_g_per_cm3": 5.38, "formation_energy_eV_per_atom": -0.608, "band_gap_eV": 1.5, "least_direct_gap_eV": 1.52, "magnetic_order": "none"}, "measured": ["The calculation began from the structure of COD 1535383 (Teske and Bensch, Zeitschrift für anorganische und allgemeine Chemie 627, 385, 2001)."], "notes_on_the_results": {"notes": ["Relaxed Tl₄Ta₂S₁₁: space group P-1, 34 atoms in the primitive cell, 27.81 Å³ per atom, 5.38 g/cm³", "Neighbours: Tl1 has 10 S at 3.19 to 3.90 Å [1 more S at 4.50 Å]. Tl2 has 7 S at 3.10 to 3.59 Å [2 more S at 3.82 to 3.88 Å]. Tl3 has 7 S at 3.15 to 3.62 Å [2 more S at 4.07 to 4.15 Å]. Tl4 has 9 S at 3.31 to 3.83 Å [1 more S at 4.40 Å]. Ta1 and Ta2 have 7 S at 2.28 to 2.77 Å [distorted TaS₇ pentagonal bipyramid]. S1, S2 and S3 have 1 S at 2.09 to 2.11 Å, 1 Ta at 2.44 to 2.48 Å (S–S–Ta 64 to 67°) and 3 Tl at 3.21 to 3.73 Å. S4 has 1 S at 2.10 Å, 2 Ta at 2.50 and 2.77 Å and 2 Tl at 3.27 and 3.33 Å. S5 has 1 S at 2.11 Å, 1 Ta at 2.44 Å (S–S–Ta 66°) and 1 Tl at 3.62 Å. S6 and S11 have 1 Ta at 2.28 to 2.30 Å and 4 Tl at 3.10 to 3.50 Å. S7 has 1 S at 2.09 Å, 2 Ta at 2.51 and 2.77 Å and 4 Tl at 3.58 to 3.83 Å. S8 has 1 S at 2.11 Å, 1 Ta at 2.45 Å (S–S–Ta 65°) and 4 Tl at 3.54 to 3.68 Å. S9 has 1 S at 2.11 Å, 1 Ta at 2.46 Å (S–S–Ta 64°) and 2 Tl at 3.43 and 3.62 Å. S10 has 2 Ta at 2.47 and 2.50 Å (88° apart) and 2 Tl at 3.15 and 3.31 Å. The shortest Ta–Ta distance is 3.44 Å.", "Formation energy: −0.608 eV per atom, from hcp Tl (space group P6_3/mmc), bcc Ta (space group Im-3m) and orthorhombic S₈ (space group Fddd).", "D3's coefficients for Tl aren't steady in this crystal. As its lengths go from 85% to 102%, their change moves D3's energy by 87 meV per atom, by the program s-dftd3. In our tests of HSE06+D3, crystals in which it moved by over 8 meV per atom typically came out 2% larger in volume than in r²SCAN+rVV10, and others 3% smaller. So this cell and its energy may be false.", "Magnetism: no moments survive from a start with parallel spins.", "Band gap (revPBE+D3): 1.50 eV, indirect, from the zone-boundary point k = (0.5, 0.5, 0) to a point near k = (0.18, −0.47, 0.04). At their nearest, the two edges' k-points lie 0.24 Å⁻¹ apart. The least direct gap is 1.52 eV, at a point near k = (−0.27, 0.47, 0.06). Spin–orbit coupling, which is left out, may narrow this gap. In our tests on 202 insulators with thallium, pooled over methods from PBE and r²SCAN to hybrids and G₀W₀, it took 0.15 eV off the gap in the median, and up to 1.0. Here k is in the reciprocal axes of the conventional cell."], "on_the_method": {"caveats": ["D3's coefficients for Tl aren't steady in this crystal. As its lengths go from 85% to 102%, their change moves D3's energy by 87 meV per atom, by the program s-dftd3. In our tests of HSE06+D3, crystals in which it moved by over 8 meV per atom typically came out 2% larger in volume than in r²SCAN+rVV10, and others 3% smaller. So this cell and its energy may be false.", "D3's coefficients change steeply with this crystal's size, which may have given it a false cell, energy, modulus or magnetic order."]}}, "run_times": {"this_calculation": ["The learned potential PET-MAD, first guess at the structure, which DFT may not use (34 atoms): 15 s on 4 vCPUs (Intel Xeon).", "revPBE+D3 single point (34 atoms, 18 k-points, spin-polarised): 18 s on 16 vCPUs (AMD EPYC).", "revPBE+D3 relaxation, 3 runs (34 atoms): from 10 s (12 k-points, 2 steps) to 56 s (18 k-points, 12 steps) on 16 vCPUs, summing to 84 s.", "revPBE+D3 single point with band energies, 3 runs (34 atoms, 12 k-points): from 23 s (bands at 45 k-points) to 49 s (bands at 82 k-points) on 16 vCPUs, summing to 99 s.", "s-dftd3, D3 dispersion energies at several volumes (34 atoms): 1 s on 4 vCPUs (Intel Xeon).", "Together these used 55 vCPU-minutes."]}}